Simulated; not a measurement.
{"formula": "Tl3ScSb2S6", "space_group": "C2/m", "property": "Mössbauer parameters", "of": {"nucleus": "121Sb"}, "method": {"name": "r²SCAN+rVV10", "program": "dft", "known_error": "In our tests its isomer shifts missed 16 measured ones by 0.5 mm/s on average, and its quadrupole couplings missed 83 measured ones of various elements, three of them Sb's, by 10% in the median."}, "notes": ["The parameters are for atoms at rest. Velocities are for the γ ray of 37.13 keV. The coupling is eQVzz, for the ground level's tabulated quadrupole moment Q of −543 mb (Stone, IAEA, INDC(NDS)-0833, 2021).", "The isomer shift is against InSb, from the density at the nucleus by a straight line that is fitted to the measured shifts of 16 sites. In our tests that line put InSb itself at +0.47 mm/s, and not at zero. How well it ranks similar crystals hasn't been tested.", "Spin–orbit coupling is left out, which can move the gradients at and beside Tl and Sb. In our tests it moved some heavy elements' by next to nothing, and Bi's in Bi₂Se₃ by over half.", "The remaining notes are on the crystal's structure and ground state.", "Without spin–orbit coupling, a narrow gap in r²SCAN+rVV10 of a compound of Sb, Te, Hg or Tl can be too wide as well as too narrow.", "With spin–orbit coupling a gap in r²SCAN+rVV10 is usually too narrow, so it needn't be nearer the real one than the gap without."], "values": {"sites": {"Sb": {"isomer_shift_mm_per_s": -8.4, "quadrupole_coupling_mm_per_s": 0.2, "Vzz_1e21_V_per_m2": -0.45, "asymmetry": 0.34, "Vzz_axis": "at 62° to its shortest bond (to S)"}}}, "structure": {"cell": {"a": 6.817, "b": 11.788, "c": 7.696, "beta": 107.11}, "sites": [["Tl", "2a", 0, 0, 0], ["Tl", "4g", 0, 0.3313, 0], ["Sc", "2d", 0, 0.5, 0.5], ["Sb", "4h", 0, 0.1668, 0.5], ["S", "4i", 0.2481, 0, 0.7005], ["S", "8j", 0.225, 0.3404, 0.6974]], "relaxed_in": "r²SCAN+rVV10", "starting_structure": "a calculated one from the Alexandria database"}, "ground_state": {"method": "r²SCAN+rVV10", "program": "dft", "energy_above_hull_meV_per_atom": 25, "magnetic_order": "none"}, "notes_on_the_results": {"notes": ["By Löwdin's projections, Sb's valence shell holds 1.93 s and 2.25 p electrons, of which the p orbital along the axis of Vzz holds 0.75 electrons, and the two across it 0.75 each on average. These counts move charge from anions to cations, so they compare only between sites with like neighbours, and to about 0.03 electron. In our tests an imbalance of under 0.2 electron followed the gradient poorly. In a few test crystals an s electron was worth about −19 mm/s of shift, and a p electron +1."]}, "run_times": {"this_property": ["r²SCAN+rVV10 single point with electric field gradients (12 atoms, 160 k-points): 18 s on 16 vCPUs (Intel Xeon).", "r²SCAN+rVV10 single point (12 atoms, 160 k-points): 18 s on 16 vCPUs (Intel Xeon).", "Together these used 9.6 vCPU-minutes."]}}